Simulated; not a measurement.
{"material": "amorphous As₄₅Ge₁₅Se₄₀", "family": "infrared chalcogenide glasses", "design": {"base": "As", "second": "Ge", "second_percent": 15, "third": "Se", "third_percent": 40, "fourth": null, "fourth_percent": 0}, "nominal_atomic_percent": {"As": 45.0, "Ge": 15.0, "Se": 40.0}, "method": "One cell of this glass, which learned potentials quenched from the melt and DFT then relaxed. One cell's values scatter about the glass's. The melts were cooled under a load, which was chosen to bring six trial glasses near their measured densities. So fast a quench leaves more disorder than a real glass has, and the composition may really crystallise or unmix. VASP then calculated the cells in r²SCAN+rVV10 at one k-point, without spin. A cell counts as relaxed if no force is over 0.15 eV/Å. A learned potential proposes how the ions follow a strain or a field, and directions in which it slides are pinned. That can leave one cell's modulus a fifth too high. The moduli are Voigt's averages, an upper bound. Neighbours are counted within 0.4 Å of the sum of their covalent radii but not across four-membered rings, and their means are over the atoms. The mean bond length averages each kind of bond's median. The formation energy is from the elements' crystals and molecules, whose runs had their own cutoff and k-meshes, with no correction. The electrons' responses are plain r²SCAN's. The spectrum is of independent electrons on a finer mesh, with the empty bands raised by HSE06's shift. Tauc's line is fitted where α is 100,000 to 400,000 per cm. The index is at 1550 nm, from that spectrum alone. The index leaves out the defects' absorption, below the Tauc gap or under 0.25 eV in r²SCAN. A nearly gapless cell's index can be a fifth from the others'.", "check_against_measurements": {"summary": "Against measurements on chalcogenide films and glasses, this method's mean error, and its root-mean-square error in a change, were: density 3% low and 4% (32 cases, and 1 with no value); Young's modulus 14% low and 20% (32 cases); index 7% high and 11% (18 cases); dielectric constant κ 4% high and 24% (8 cases, and 2 with no value); Tauc gap 22% low and 29% (27 cases). Over amorphous materials of all sorts, they were 1% high and 2% for 50 bond lengths, and 1% high and 13% for 53 coordination numbers. Between like materials the Tauc gap did no better than predicting no change. There were too few cases to judge dielectric constant κ. No formation energy or thermal conductivity was compared.", "properties": {"density": {"bar": "met", "least_change_taken_as_resolved": "10%"}, "Young's modulus": {"bar": "missed, with an error in a change of 20%, against a bar of 13% and 44% for predicting no change", "least_change_taken_as_resolved": "22%"}, "refractive index": {"bar": "missed, with an error in a change of 11%, against a bar of 3.5% and 22% for predicting no change", "least_change_taken_as_resolved": "13%"}, "mean bond length": {"bar": "missed, with an error in a change of 2.7% among films, against a bar of 2% and 22% for predicting no change", "least_change_taken_as_resolved": "4%"}, "mean coordination number": {"bar": "missed, with an error in a change of 13% (15% among films), against a bar of 10% and 69% for predicting no change", "least_change_taken_as_resolved": "17%"}}, "failed": {"Tauc gap, between like materials": "an error in a change of 29%, against a bar of 9% and 24% for predicting no change"}}, "atoms_in_the_cell": {"As": 44, "Ge": 15, "Se": 39}, "density_g_per_cm3": 4.403, "youngs_modulus_gpa": 18.863, "mean_coordination": 2.755, "mean_bond_length_angstrom": 2.442, "formation_energy_ev_per_atom": -0.048, "static_dielectric_constant": 10.287, "refractive_index": 2.964, "tauc_gap_ev": 1.414, "bulk_modulus_gpa": 13.823, "shear_modulus_gpa": 7.412, "electronic_dielectric_constant": 8.06, "hse06_gap_between_levels_at_gamma_ev": 1.492, "failures": [], "structure_from_the_learned_potential": {"cubic_cell_side_angstrom": 14.091, "positions_angstrom": {"As": [[11.048, 9.826, 10.311], [12.865, 0.874, 12.365], [3.464, 3.785, 9.664], [8.454, 1.211, 9.462], [12.568, 12.982, 9.527], [5.443, 7.857, 4.441], [5.829, 6.895, 2.161], [10.94, 9.756, 2.487], [2.216, 13.541, 3.408], [6.085, 11.455, 9.012], [0.884, 11.766, 11.718], [5.53, 4.502, 2.918], [11.148, 7.362, 10.63], [5.713, 5.528, 5.159], [9.812, 2.993, 10.534], [4.772, 12.323, 5.585], [13.739, 10.868, 4.728], [0.939, 4.83, 0.655], [4.43, 13.033, 12.074], [3.854, 14.045, 1.583], [2.841, 6.459, 0.909], [12.225, 10.09, 8.107], [12.621, 12.517, 11.969], [2.385, 5.238, 4.572], [12.843, 8.36, 13.223], [8.866, 7.33, 9.57], [7.865, 8.504, 4.402], [10.375, 10.361, 6.459], [0.921, 7.368, 7.86], [8.325, 6.968, 2.459], [12.342, 1.298, 9.977], [0.876, 12.536, 9.342], [13.048, 12.818, 6.044], [2.131, 0.488, 9.963], [11.831, 9.226, 4.799], [4.289, 10.889, 13.306], [10.433, 7.902, 12.918], [2.089, 13.845, 12.368], [3.955, 0.448, 4.887], [0.474, 2.286, 9.644], [6.156, 1.395, 10.344], [3.199, 3.841, 2.806], [5.85, 3.482, 9.127], [9.938, 4.541, 8.573]], "Ge": [[8.099, 4.268, 11.834], [10.681, 5.637, 13.809], [1.534, 9.594, 1.528], [3.01, 9.859, 7.456], [7.622, 11.637, 0.231], [12.676, 11.471, 2.607], [4.585, 11.653, 1.547], [3.882, 4.55, 6.465], [12.467, 8.047, 1.538], [13.24, 3.238, 6.318], [13.838, 6.071, 12.957], [2.923, 4.799, 11.838], [9.38, 13.653, 12.854], [12.961, 0.378, 4.174], [8.104, 5.255, 5.618]], "Se": [[4.452, 5.819, 13.345], [6.229, 2.82, 12.273], [4.985, 2.517, 7.052], [9.939, 11.522, 13.786], [12.335, 4.45, 8.173], [8.722, 3.357, 6.876], [8.679, 9.713, 9.94], [8.728, 4.352, 0.048], [11.584, 2.139, 5.037], [8.741, 7.403, 6.339], [7.37, 6.499, 11.311], [2.682, 12.103, 6.749], [11.77, 5.796, 1.839], [3.955, 11.714, 10.116], [0.029, 4.976, 4.894], [6.511, 10.187, 12.817], [0.856, 1.884, 7.266], [9.008, 4.917, 3.508], [2.147, 8.285, 5.931], [1.717, 9.136, 9.313], [0.381, 8.0, 2.862], [5.364, 9.513, 7.741], [11.68, 13.597, 2.374], [10.649, 12.684, 6.086], [3.344, 10.178, 2.965], [12.631, 7.796, 7.601], [6.784, 11.218, 2.405], [1.172, 6.241, 11.065], [2.101, 8.422, 13.674], [10.762, 1.374, 13.439], [5.541, 0.739, 3.088], [12.151, 4.453, 12.357], [1.844, 3.213, 13.241], [6.231, 13.183, 7.311], [7.272, 13.961, 13.909], [0.879, 1.443, 3.393], [3.689, 5.859, 8.439], [0.297, 11.524, 0.903], [9.255, 13.3, 10.503]]}}, "structure_relaxed_by_dft": {"cubic_cell_side_angstrom": 14.121, "positions_angstrom": {"As": [[10.824, 9.909, 10.248], [12.857, 0.84, 12.349], [3.493, 3.767, 9.693], [8.581, 1.166, 9.473], [12.564, 12.929, 9.505], [5.454, 7.859, 4.463], [5.999, 6.964, 2.162], [10.955, 9.868, 2.481], [2.216, 13.518, 3.445], [6.071, 11.483, 9.04], [0.851, 11.757, 11.768], [5.792, 4.563, 2.892], [11.185, 7.462, 10.637], [5.796, 5.527, 5.161], [9.931, 2.885, 10.63], [4.777, 12.343, 5.644], [13.755, 10.928, 4.745], [0.868, 4.755, 0.588], [4.379, 13.074, 12.14], [3.796, 13.918, 1.542], [2.872, 6.115, 1.145], [12.182, 10.143, 8.129], [12.594, 12.502, 11.979], [2.518, 5.304, 4.522], [12.868, 8.434, 13.246], [8.893, 7.114, 9.577], [7.831, 8.636, 4.571], [10.355, 10.498, 6.442], [0.831, 7.423, 7.853], [8.479, 7.148, 2.622], [12.346, 1.223, 9.939], [0.87, 12.519, 9.37], [13.061, 12.912, 6.055], [2.094, 0.467, 9.992], [11.834, 9.327, 4.797], [4.297, 10.832, 13.268], [10.424, 7.941, 12.921], [2.015, 13.86, 12.394], [4.011, 0.441, 4.826], [0.431, 2.273, 9.646], [6.241, 1.385, 10.282], [3.38, 3.962, 2.62], [5.867, 3.521, 9.098], [10.069, 4.487, 8.697]], "Ge": [[8.138, 4.188, 11.881], [10.716, 5.664, 13.767], [1.517, 9.51, 1.446], [2.903, 9.987, 7.466], [7.643, 11.652, 0.335], [12.762, 11.527, 2.583], [4.527, 11.509, 1.54], [3.905, 4.514, 6.398], [12.452, 8.111, 1.528], [13.375, 3.229, 6.316], [13.938, 6.177, 12.962], [2.968, 4.786, 11.895], [9.352, 13.703, 12.97], [13.015, 0.421, 4.172], [8.171, 5.341, 5.767]], "Se": [[4.463, 5.752, 13.487], [6.284, 2.715, 12.287], [4.947, 2.468, 7.065], [9.968, 11.583, 13.907], [12.399, 4.585, 8.025], [8.766, 3.395, 7.013], [8.509, 9.518, 9.701], [8.769, 4.376, 0.078], [11.684, 2.234, 4.982], [8.582, 7.536, 6.548], [7.484, 6.474, 11.425], [2.648, 12.272, 6.802], [11.778, 5.833, 1.781], [3.949, 11.754, 10.159], [0.19, 5.077, 5.044], [6.577, 10.311, 12.818], [0.882, 1.794, 7.286], [9.239, 5.134, 3.697], [2.109, 8.354, 5.961], [1.585, 9.239, 9.297], [0.307, 8.021, 2.872], [5.263, 9.597, 7.756], [11.791, 13.668, 2.33], [10.646, 12.818, 6.035], [3.294, 10.035, 2.969], [12.575, 7.867, 7.494], [6.72, 11.12, 2.455], [1.245, 6.223, 11.051], [2.007, 8.432, 13.615], [10.761, 1.399, 13.457], [5.529, 0.684, 2.965], [12.241, 4.529, 12.333], [1.79, 3.159, 13.189], [6.241, 13.241, 7.351], [7.297, 13.992, 0.007], [0.937, 1.448, 3.46], [3.608, 5.819, 8.372], [0.368, 11.553, 0.907], [9.195, 13.268, 10.638]]}}, "run_times": ["melt and quench on a learned NEP in LAMMPS, and an anneal on PET-MAD-S 1.6, 6 runs (98 to 102 atoms): 1,048 to 1,536 s each on 4 vCPUs (AMD EPYC).", "r²SCAN+rVV10 relaxation in VASP, 6 runs (98 to 102 atoms): 406 to 5,325 s each on 16 vCPUs (AMD EPYC, Intel Xeon).", "r²SCAN response to a field in VASP, 4 runs (98 to 102 atoms): 1,101 to 2,363 s each on 16 vCPUs (AMD EPYC, Intel Xeon).", "r²SCAN+rVV10 force constants in VASP, 4 runs (98 to 102 atoms): 453 to 877 s each on 16 vCPUs (AMD EPYC).", "r²SCAN+rVV10 elastic constants in VASP, 6 runs (98 to 102 atoms): 845 to 1,215 s each on 16 vCPUs (AMD EPYC, Intel Xeon).", "HSE06 levels in VASP, 4 runs (98 to 102 atoms): 141 to 277 s each on 16 vCPUs (AMD EPYC, Intel Xeon).", "r²SCAN optical spectrum in VASP, 4 runs (98 to 102 atoms): 342 to 620 s each on 16 vCPUs (AMD EPYC, Intel Xeon)."]}